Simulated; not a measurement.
{"formula": "Ba2PtZrO6", "space_group": "Fm-3m", "property": "point defect", "of": {"defect": "Al on Zr's site"}, "method": {"name": "r²SCAN supercell at one k-point, searched from several starting structures in PBEsol, relaxed in VASP, given its energies by single points in our DFT code, corrected for its size, and set against HSE06's band edges", "program": "VASP 6.6.1 for the supercells' structures, with our DFT code for their energies, our DFT code for the band edges and the permittivity, and pydefect 0.10.1 for the correction", "known_error": "Twenty-four acceptors' levels were 0.26 eV from measured ones on average, and mostly too deep, and localised holes were up to 0.8 eV too deep; formation energies were 0.5 eV off for Schottky and Frenkel pairs, nearly all in halides, and a like calculation of neutral oxygen vacancies was 0.8 eV off. All those tests but the oxygen vacancies' had VASP's energies for the supercells, and not our DFT code's. The cells weren't relaxed again in our DFT code, which would usually change the energies only slightly."}, "notes": ["Charges from +1 to −1 were calculated, in a supercell of 60 atoms whose images lie 10.1 Å apart. There, at one mean-value k-point, away from Γ, VASP relaxed eight defect structures with PBEsol, and then, with r²SCAN, the best at each charge that the defect held. A relaxation stops, often at its first step in the second functional, once it is predicted to gain under 4 meV more in the first or 8 meV in the second, and that gain is counted. One that runs out of steps may have up to 50 meV left. The size correction (after Kumagai and Oba) uses a static permittivity of 19.7.", "Only the nearest neighbours are listed, so longer bonds may be left out. In such a compound of Pt, HSE06's gap may be too wide as well as too narrow, and the levels' depths err with it. The edges' error also passes into the formation energies of charged states, and of those with a shallow or localised carrier.", "The remaining notes are on the crystal's structure and ground state.", "In our tests on compounds of Rh, Ir, Pd, Pt or Au with oxygen or a halogen, the gap in r²SCAN was typically 30 to 50% narrower than HSE06's, which may itself be too wide.", "With spin–orbit coupling a gap in r²SCAN is usually too narrow, so it needn't be nearer the real one than the gap without."], "caution": "Some of these results are doubtful; see the notes after them.", "structure": {"cell": {"a": 8.211}, "sites": [["Ba", "8c", 0.25, 0.25, 0.25], ["Pt", "4a", 0, 0, 0], ["Zr", "4b", 0.5, 0.5, 0.5], ["O", "24e", 0.2464, 0, 0]], "relaxed_in": "r²SCAN", "starting_structure": "a calculated one from the Alexandria database"}, "values": {"host_band_gap_eV": 3.31, "stable_charges": [0, -1], "further_charges_may_be_stable": true, "transition_levels": [{"charges": "0/-1", "above_valence_band_eV": 0.56, "below_conduction_band_eV": 2.75, "kind": "hole localised at the defect"}], "formation_energy_with_fermi_level_at_valence_band_top_eV": {"0": 2.17, "-1": 2.73}, "formation_energy_with_fermi_level_in_mid_gap_eV": 1.07, "growth_for_these_energies": {"favours_the_defect": "most", "chemical_potentials_from_elements_at_0_K_eV": {"Al": -7.11, "Zr": -10.08}, "in_equilibrium_with": ["O₂ gas at 1000 K and 1 bar", "solid Ba₃Pt₂ZrO₉ (structure by analogy)", "solid Ba₃Al₄O₉ (structure by analogy)", "solid Ba₅Pt₂O₉ from the Materials Project"]}, "unpaired_electrons": {"0": 1, "-1": 0}}, "ground_state": {"method": "r²SCAN", "program": "our DFT code", "energy_above_hull_meV_per_atom": 0, "magnetic_order": "none"}, "notes_on_the_results": {"notes": ["Aligned by the mean electrostatic potential, HSE06's valence-band top lies 0.90 eV below r²SCAN's, and its conduction-band bottom 0.47 eV above r²SCAN's, whose gap is 1.95 eV with the supercell's settings. These values leave out spin–orbit coupling, which narrows the ground state's gap by 0.12 eV. Unless it is said below, a deep level stays put while those edges move, so its depth changes by that edge's shift.", "The formation energies and levels are from single points in our DFT code with r²SCAN, at the same k-point, on the structures that VASP relaxed: the perfect cell's and the defect's at charges of 0 and −1, and also as the trapped hole distorts it. The elements' energies are our DFT code's too, as the chemical potentials are. The structures, the spins, the orbitals that decide which states count and the relaxation that follows a capture are VASP's. So are r²SCAN's own gap and band edges above, and the energy by which the perfect crystal traps a carrier, which therefore compares only roughly with the energies here.", "At the level (0/−1) the hole is localised on and around one Pt (one with 6 O neighbours). Its energy is taken from the orbital that it empties, in the distorted cell with that orbital filled, since r²SCAN would spread it out, and moves with the valence-band top from r²SCAN to HSE06. In our tests holes that spread this far over their neighbours came out 0.2 to 0.3 eV too deep in a cell of the usual size. It isn't known whether the defect can turn positive, since no starting structure put a second hole into the first one's distortion.", "At a charge of −1, it has 6 O at 2.00 Å, where Zr had 6 O at 2.08 Å. At a charge of 0 the defect has the localised hole. 37% of its orbital is on one Pt, with 28% in all on two O nearby. The Pt's 6 bonds to O, of 2.02 to 2.09 Å, shorten by between 0.00 and 0.09 Å.", "The following capture's numbers are only for information, and aren't settled, since the carrier is loosely trapped, and in GaN such a one's emission came out 0.8 eV too low. At a charge of 0 the defect can capture an electron from the conduction-band bottom, which frees 2.75 eV. The atoms then move, by 1.3 amu^½ Å in mass-weighted distance, and give 0.46 eV to phonons, so the emission peaks at 2.29 eV. Of that relaxation, 0.22 eV is the correction for the cell's size, mostly for the ions' polarisation beyond it. The motion and its forces are only those within the cell. By the forces that set off that motion, the phonons' mean energy is 68 meV, and so the Huang–Rhys factor is 6.8. That makes the band 0.42 eV wide at half its height in the cold, and 0.45 eV at 300 K. The two states' parabolas cross 2.9 eV up, which is the classical barrier to capture without light. Any error in HSE06's gap passes into these energies.", "By this method a hole also traps itself in the perfect crystal, by perhaps 0.27 eV, so no more than the rest of its depth binds it to the defect.", "O₂ is taken as no richer than at 1000 K and 1 bar, and all else is at 0 K. With the Fermi level less than 0.59 eV below the conduction-band bottom its energy is below zero, so it would form until it had pushed the Fermi level back."]}, "run_times": {"this_property": ["Our DFT code, HSE06 single point (10 atoms, 4×4×4 k-mesh): 10 s on 16 vCPUs (AMD EPYC).", "Our DFT code, r²SCAN single point with band energies (10 atoms, 5×5×5 k-mesh, bands at 4 k-points): 10 s on 4 vCPUs (Intel Xeon).", "Our DFT code, r²SCAN DFPT Γ-point phonons, permittivity and Born charges with their ground state (10 atoms, 5×5×5 k-mesh, further k-points of its own for the field's response): 25 s on 16 vCPUs (AMD EPYC).", "pydefect, finite-size charge corrections, 14 runs: 2 to 3 s each on 4 vCPUs (AMD EPYC), summing to 35 s.", "Our DFT code, r²SCAN single point, 4 runs (60 atoms, 1 k-point): from 15 s (charged cell) to 29 s (spin-polarised) on 4 vCPUs (Intel Xeon), summing to 79 s.", "Our DFT code, r²SCAN single point with band energies (10 atoms, 5×5×5 k-mesh, bands at 16 k-points): 15 s on 4 vCPUs (Intel Xeon).", "Its runs, timed or not, include those on the perfect crystal, and any on an element, but not those behind its hull of competing phases."]}}